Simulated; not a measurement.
{"formula": "Sr2Sb2O2Se3", "space_group": "C2/m", "property": "elastic stiffness", "method": {"name": "r²SCAN, from the stresses under strains of about 1% with the atoms relaxed, at 0 K", "program": "dft", "known_error": "In our tests of r²SCAN on semiconductors and insulators without moments, the bulk modulus was typically 6% from the measured one (167 crystals), and the shear modulus 4%, mostly too high (57)."}, "notes": ["The constants are the independent ones, in Voigt's notation, with x along a and y in the plane of a and b.", "The first three moduli are a polycrystal's, as Hill's means of Reuss's and Voigt's bounds, and they give the sound speeds and the Debye temperature. The hydrostatic bulk modulus is a single crystal's, in the limit of zero pressure. The minimum conductivity is Cahill's estimate of what vibrations alone would carry in the same solid fully disordered, at high temperature, and isn't the crystal's.", "An elastically stable crystal can still have unstable vibrations.", "The values leave out spin–orbit coupling.", "The remaining notes are on the crystal's structure and ground state.", "A measured crystal that otherwise matches it is reported with a distortion to a lower symmetry, which the calculated one lacks."], "caution": "The crystal's structure or ground state is in some doubt; see the notes after the results.", "values": {"bulk_modulus_GPa": 42.1, "shear_modulus_GPa": 21.4, "young_modulus_GPa": 55.0, "poisson_ratio": 0.28, "elastically_stable": true, "elastic_constants_GPa": {"C11": 60.9, "C12": 29.9, "C13": 26.2, "C22": 100, "C23": 20.5, "C33": 80.6, "C44": 18.7, "C55": 32.2, "C66": 11.3, "C15": 6.9, "C25": 8.7, "C35": 10.7, "C46": -1.6}, "density_g_per_cm3": 5.3, "hydrostatic_bulk_modulus_GPa": 40.4, "bulk_modulus_bounds_GPa": [40.4, 43.9], "shear_modulus_bounds_GPa": [19.4, 23.5], "universal_anisotropy_index": 1.1, "bulk_over_shear_modulus": 1.97, "young_moduli_along_x_y_z_GPa": [46.6, 84.1, 67.0], "linear_compressibilities_along_x_y_z_per_TPa": [10.8, 5.61, 8.34], "longitudinal_sound_speed_km_per_s": 3.65, "transverse_sound_speed_km_per_s": 2.01, "mean_sound_speed_km_per_s": 2.24, "debye_temperature_K": 232, "minimum_lattice_thermal_conductivity_W_per_m_K": 0.51}, "structure": {"cell": {"a": 13.393, "b": 4.036, "c": 9.559, "beta": 123.41}, "sites": [["Sr", "4i", 0.1022, 0, 0.3938], ["Sb", "4i", 0.3082, 0, 0.8553], ["O", "4i", 0.3137, 0, 0.6547], ["Se", "2a", 0, 0, 0], ["Se", "4i", 0.3686, 0, 0.2966]], "relaxed_in": "r²SCAN", "starting_structure": "a measured one from the Crystallography Open Database"}, "ground_state": {"method": "r²SCAN", "program": "dft", "energy_above_hull_meV_per_atom": 0, "magnetic_order": "none"}, "notes_on_the_results": {"notes": ["The remaining notes are on the crystal's structure and ground state.", "The crystal's relaxation began in space group P2_1/c with 18 atoms in the primitive cell, and ended within 0.03 Å of the higher symmetry of space group C2/m.", "Without spin–orbit coupling, a narrow gap in r²SCAN of a compound of Sb, Te, Hg or Tl can be too wide as well as too narrow."]}, "run_times": {"this_property": ["r²SCAN relaxation in a fixed cell for the elastic constants, 9 runs (9 atoms, 240 k-points): from 13 s (4 steps) to 39 s (5 steps) on 16 vCPUs (AMD EPYC), summing to 4.0 min.", "r²SCAN single point for the elastic constants (9 atoms, 240 k-points): 14 s on 4 vCPUs (AMD EPYC).", "Together these used 64 vCPU-minutes."]}}